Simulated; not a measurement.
{"formula": "Tl4HgPu3O12", "space_group": "C2/m", "property": "magnetic ground state among collinear orders", "method": {"name": "r²SCAN+U (U = 1 eV on Pu)", "program": "dft", "known_error": "Our tests don't give its error for the magnetic order of a compound of Np or Pu, and it can choose the wrong order, or give one to a crystal that really has none."}, "notes": ["The moments are spins alone, and a site's is that within a sphere whose radius is about 0.4 of its atom's shortest bond.", "A label such as Pu2 counts that element's sites, in the structure's order.", "The values with spin–orbit coupling rest on a further run, with no atom moved and the spins started along c. All the others leave it out. A small change in an actinide's spin doesn't show that the coupling matters little.", "The crystal's structure is within 0.1 Å of space group I4/m.", "The moments on plutonium are the spins alone, without the orbital moment, which opposes the spin and is usually as large or larger. The real moments on plutonium, and their order, may be quite different, or they may vanish."], "caution": "Some of these results are doubtful; see the notes after them.", "structure": {"cell": {"a": 12.415, "b": 8.485, "c": 8.802, "beta": 134.84}, "sites": [["Tl", "4e", 0.25, 0.25, 0], ["Tl", "4f", 0.25, 0.25, 0.5], ["Hg", "2a", 0, 0, 0], ["Pu", "2b", 0, 0.5, 0], ["Pu", "2c", 0, 0, 0.5], ["Pu", "2d", 0, 0.5, 0.5], ["O", "4g", 0, 0.2431, 0], ["O", "4h", 0, 0.2509, 0.5], ["O", "4i", 0.0112, 0, 0.3055], ["O", "4i", 0.2654, 0, 0.7734], ["O", "4i", 0.2944, 0, 0.2854], ["O", "4i", 0.4919, 0, 0.7605]], "relaxed_in": "r²SCAN+U (U = 1 eV on Pu)", "starting_structure": "a calculated one from the Alexandria database"}, "values": {"magnetic_order": "ferromagnetic", "kind_of_order_is_decided_in_this_method": false, "net_moment_μB_per_formula_unit": 6.0, "magnetisation_T": 0.21, "site_moments_μB": {"Pu2": 1.75, "Pu3": 1.74, "Pu1": 2.17, "O6": -0.13, "O4": -0.12, "O2": -0.07, "O3": -0.1, "O5": -0.1, "O1": -0.04}, "with_spin_orbit": {"sizes_of_spin_moments_μB": {"Pu": {"from": 1.56, "to": 2.0}}, "net_spin_moment_μB_per_formula_unit": 5.63}, "without_it_on_the_same_k_points": {"sizes_of_spin_moments_μB": {"Pu": {"from": 1.74, "to": 2.17}}, "net_spin_moment_μB_per_formula_unit": 6.0}, "list_of_orders_from_another_structure_or_filling": [{"order": "spins opposed in 1/3 of the Pu–Pu pairs at 4.31 Å and 2/3 at 6.09 Å", "energy_meV_per_magnetic_atom": -3.6}, {"order": "spins opposed in 1/3 of the Pu–Pu pairs at 4.31 Å and half at 6.09 Å", "energy_meV_per_magnetic_atom": -0.6}, {"order": "parallel spins", "energy_meV_per_magnetic_atom": 0}, {"order": "spins opposed in 2/3 of the Pu–Pu pairs at 4.31 Å and 2/3 at 6.09 Å", "energy_meV_per_magnetic_atom": 1.4}, {"order": "spins opposed in all of the Pu–Pu pairs at 4.31 Å and none at 6.09 Å", "energy_meV_per_magnetic_atom": 13.9}]}, "ground_state": {"method": "r²SCAN+U", "program": "dft", "energy_above_hull_meV_per_atom": 199}, "notes_on_the_results": {"notes": ["By their coarse meshes of k-points, the list's energies can be several meV off.", "The runs in the list of orders had another structure, spin state or filling of the orbitals than the ground state, so their energies don't measure the coupling of its spins.", "The crystal's relaxation began in space group Im-3m with 20 atoms in the primitive cell, and didn't keep that symmetry.", "The magnetic order is undecided, since an order that lay near or below parallel spins in rougher runs has no final run on this structure. The values are for the lowest that has one. The pairs that O bridges at over 140° are Pu–O–Pu at 4.24 Å (180°) and 4.40 Å (176°).", "This is the lowest state found from six collinear starts. The list's distances and energies, per Pu, are from rougher runs with fewer k-points, on the structure to which parallel spins first relaxed. With the two compared states relaxed and with the full k-points, the best other state (spins opposed in 2/3 of the pairs at 4.31 Å and 2/3 at 6.09 Å) lies 3.5 meV per Pu higher. The list leaves out the state without moments, which lies at +690.", "Parallel spins gain 61 meV per Pu by a distortion that changes the crystal's symmetry, to which an opposed order led. Much of that gain may come from another filling of the f orbitals, and not from the atoms' moves.", "Another order, which lay 0.6 meV per Pu below parallel spins in the rougher runs, has no final run on this state's structure. So their lead may be smaller.", "The electrons with a U may settle in several states, and this is the lowest that a search found in this cell. The orbitals with a U have less symmetry than the starting structure, and the atoms were free to follow. An order of f orbitals can distort a crystal far more here than it really does."]}}